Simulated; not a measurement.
{"formula": "VFeSb", "space_group": "F-43m", "property": "orbital make-up of the electronic states", "method": {"name": "r²SCAN, with Löwdin's projections of the states", "program": "our DFT code", "known_error": "In our tests on 61 crystals, our DFT code and VASP agreed within 0.05 eV on a centre and 1 point on a share nine times in ten, but another choice of orbitals often changes a share by 10 to 60% of itself, and typically moves a centre by 0.1 eV, or by 0.3 for an early metal's d and 0.7 for a metal's p."}, "notes": ["Our DFT code projects the states on free atoms' orbitals, made orthogonal by Löwdin's method, and our own script averages over energy, so counts and shares are approximate.", "A shell's centre is the mean energy of the middle 80% of its filled states, over all its element's atoms, and its marks are the means around their 10% and 90% points. Its count includes its share of the bonds, so a formally empty shell has one too.", "Energies are from the Fermi level, and states are counted down to −12 eV, or −17 for V 3d, Sb 5s and Sb 5p. A shell may have gaps between its marks, so its centre is a mean and needn't be a level. Weight in a distant band can pull a mark far out, and the centre too.", "Densities of states are of both spins, and are converged to about 5%, except beside narrow peaks and in dips. Those at the Fermi level are averaged over about 0.1 eV, so beside a steep edge they take in its tail.", "The rest of the states lies in shells that aren't named, such as most elements' outer s, or in no orbital, as between the atoms. Most metals' empty p shells aren't projected on, so their neighbours' counts and shares take in part of that weight.", "These states are calculated without spin–orbit coupling, which would split Sb 5p.", "The remaining notes are on the crystal's structure and ground state.", "r²SCAN puts the magnetic metals Cr, Fe and Co too low in energy beside many of their compounds, so one that has been made can seem unstable, most of all where that element is among its competing phases.", "r²SCAN can give a metal moments that are too large, or that the real one lacks, and can choose the wrong order.", "r²SCAN's large moments on V made several metals' volumes over 5% too large in our tests."], "caution": "The crystal's structure or ground state is in some doubt; see the notes after the results.", "values": {"filled_shells": {"V 3d": {"electrons_per_atom": 3.9, "centre_eV": -2.02, "lower_mark_eV": -4.3, "upper_mark_eV": -0.8}, "Fe 3d": {"electrons_per_atom": 7.0, "centre_eV": -2.3, "lower_mark_eV": -4.1, "upper_mark_eV": -0.7}, "Sb 5s": {"electrons_per_atom": 1.5, "centre_eV": -10.51, "lower_mark_eV": -11.4, "upper_mark_eV": -7.6}, "Sb 5p": {"electrons_per_atom": 3.8, "centre_eV": -4.02, "lower_mark_eV": -5.8, "upper_mark_eV": -1.5}}, "states_at_the_fermi_level_per_eV_per_atom": 0.22, "mean_states_per_eV_per_atom_in_ranges_from_the_fermi_level": {"−1.5 to 0 eV": 0.72, "−0.3 to 0 eV": 0.6, "0 to 0.3 eV": 0.26, "0 to 1.5 eV": 1.06}, "shares_at_the_fermi_level_percent": {"Fe 3d": 60, "V 3d": 28, "Sb 5p": 4, "the rest": 8}, "states_at_the_fermi_level_per_eV_per_atom_of_its_element": {"V 3d": 0.18, "Fe 3d": 0.39, "Sb 5s": 0.003, "Sb 5p": 0.026}}, "structure": {"cell": {"a": 5.856}, "sites": [["V", "4a", 0, 0, 0], ["Fe", "4c", 0.25, 0.25, 0.25], ["Sb", "4b", 0.5, 0.5, 0.5]], "relaxed_in": "r²SCAN", "starting_structure": "a calculated one from the Materials Project"}, "ground_state": {"method": "r²SCAN", "program": "our DFT code", "energy_above_hull_meV_per_atom": 66, "magnetic_order": "ferrimagnetic"}, "notes_on_the_results": {"notes": ["Within 1.5 eV of the Fermi level the density of states, per eV and atom and averaged over about 0.1 eV, is highest (2.30) at +1.35 eV. Within 1.5 eV of the Fermi level it is lowest (0.18) at +0.05 eV.", "The remaining notes are on the crystal's structure and ground state.", "Learned potentials relaxed some other structures of this formula and put them higher, and DFT didn't calculate them, so one may still be lower."]}, "run_times": {"this_property": ["Our DFT code, r²SCAN single point with density of states (3 atoms, 11×11×11 k-mesh, 19×19×19 k-mesh for the density of states, spin-polarised): 39 s on 4 vCPUs (AMD EPYC)."]}}